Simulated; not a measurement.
{"formula": "Ir4Au2B3", "space_group": "Amm2", "property": "Mössbauer parameters", "of": {"nucleus": "193Ir"}, "method": {"name": "r²SCAN", "program": "dft", "known_error": "These runs use's own PAW data, which differ from the ground state's."}, "notes": ["Spin–orbit coupling is left out, which can move the gradients at and beside Ir and Au. In our tests it moved some heavy elements' by next to nothing, and Bi's in Bi₂Se₃ by over half.", "Where the asymmetry is near 1, the signs and Vzz's axis say little."], "caution": "Some of these results are doubtful; see the notes after them.", "values": {"sites": {"Ir1": {"isomer_shift_mm_per_s": -0.31, "quadrupole_splitting_mm_per_s": -0.62, "Vzz_1e21_V_per_m2": -3.52, "asymmetry": 0.92, "Vzz_axis": "along a"}, "Ir2": {"isomer_shift_mm_per_s": -0.82, "quadrupole_splitting_mm_per_s": 2.15, "Vzz_1e21_V_per_m2": 12.4, "asymmetry": 0.89, "Vzz_axis": "along c"}, "Ir3": {"isomer_shift_mm_per_s": -0.65, "quadrupole_splitting_mm_per_s": 0.63, "Vzz_1e21_V_per_m2": 3.64, "asymmetry": 0.9, "Vzz_axis": "along a"}, "Ir4": {"isomer_shift_mm_per_s": -0.81, "quadrupole_splitting_mm_per_s": 2.37, "Vzz_1e21_V_per_m2": 15.0, "asymmetry": 0.39, "Vzz_axis": "along c"}}, "mean_isomer_shift_mm_per_s": -0.65}, "structure": {"cell": {"a": 2.811, "b": 2.838, "c": 28.406}, "sites": [["Ir", "2a", 0, 0, 0], ["Ir", "2a", 0, 0, 0.4112], ["Ir", "2b", 0.5, 0, 0.0903], ["Ir", "2b", 0.5, 0, 0.6811], ["Au", "2a", 0, 0, 0.2586], ["Au", "2b", 0.5, 0, 0.8343], ["B", "2a", 0, 0, 0.1517], ["B", "2a", 0, 0, 0.555], ["B", "2b", 0.5, 0, 0.9428]], "relaxed_in": "r²SCAN", "starting_structure": "a guess, made by putting other elements into another crystal's structure, and relaxing or resizing it with learned potentials"}, "ground_state": {"method": "r²SCAN", "program": "dft", "energy_above_hull_meV_per_atom": 46, "magnetic_order": "none"}, "notes_on_the_results": {"notes": ["The parameters are for atoms at rest. Velocities are for the γ ray of 73 keV. The splitting has the sign of eQVzz, for the ground level's tabulated quadrupole moment Q of +751 mb (Stone, IAEA, INDC(NDS)-0833, 2021). A site's number counts its element's sites in the structure's order.", "At Ir1, a coarser mesh of k-points changes the quadrupole splitting by 0.03 mm/s.", "By Löwdin's projections in the DFT code, Ir2's d orbitals hold 7.92 electrons, and dxy + dx²−y² − (dxz + dyz)/2 − dz² is −0.23, with z along the axis of Vzz; Ir3's d orbitals hold 7.79 electrons, and dxy + dx²−y² − (dxz + dyz)/2 − dz² is +0.17, with z along the axis of Vzz; Ir4's d orbitals hold 7.91 electrons, and dxy + dx²−y² − (dxz + dyz)/2 − dz² is −0.26, with z along the axis of Vzz. These counts move charge from anions to cations, so they compare only between sites with like neighbours, and to about 0.03 electron. A positive imbalance makes Vzz more positive, but uneven p orbitals, which aren't counted, often outweigh it.", "The isomer shift is against Ir metal, from the density at the nucleus by a straight line that is fitted to the measured shifts of 7 sites. So few sites make the known error itself unsure, and five of them are complex ions, which we calculated in salts of our own choice."]}, "run_times": {"this_property": ["r²SCAN single point with electric field gradients (9 atoms, 3,360 k-points): 2.4 min on 4 vCPUs (Intel Xeon).", "r²SCAN single point with electric field gradients on a coarser k-mesh as a check (9 atoms, 1,824 k-points): 74 s on 4 vCPUs (Intel Xeon).", "r²SCAN single point (9 atoms, 784 k-points): 60 s on 4 vCPUs (AMD EPYC).", "Together these used 18 vCPU-minutes."]}}